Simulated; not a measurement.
{"material": "amorphous Al₂Mg₂O₅ on 4H-SiC", "family": "amorphous insulators on GaN and silicon carbide", "design": {"channel": "4H-SiC", "host": "Al", "guest": "Mg", "share": 0.5, "nitrogen": 0}, "what": "one periodic stack of amorphous Al₂Mg₂O₅ and 4H-SiC(0001), with two interfaces", "formula": "Al26Mg26C120H24O77Si120", "method": "Quenched from the melt with the learned potential PET-MAD, and partly relaxed in r²SCAN with the channel's inner planes held. The barriers use this stack's line-up, HSE06 edges for the channel, and dielectric-dependent PBE0 edges for the vibrating glass. The channel is two mirrored halves, whose backs are capped with hydrogen and face each other across a gap.", "check_against_measurements": {"summary": "Barriers for holes were compared with 18 photoemission values from three groups, mostly of simple oxides on GaN. A change of insulator within one group's values was 0.63 eV off, against 1.03 eV for predicting no change, but among the metal oxides alone it was hardly better than predicting no change. Barriers for electrons failed the same check (1.6 eV off, no better than no change), and oxynitrides, the interface's own dipole and the other properties are unchecked.", "properties": {"barrier for holes": {"bar": "missed, with an error in a change of 0.63 eV, where 0.5 was allowed and predicting no change gives 1.03", "least_change_taken_as_resolved": "0.65 eV"}}, "failed": {"barrier for electrons": "an error in a change of 1.63 eV, against a bar of 0.50 and 1.60 for predicting no change"}}, "known_limit": "Against 12 measured cases on GaN and SiC, ten of this method's conduction edges were within about 0.8 eV, as often high as low. MgO's was about 3 eV too low, and that of an oxide of Al and Ti 1.5 eV too high. So a change in the barrier for electrons between insulators was no better than predicting none.", "caveats": ["By our own rule, a cell is partly crystallised if its cations' strongest Bragg peak is over half a perfect crystal's. Glassy ones have 0.15 to 0.4 of it, and some lie between.", "The hybrid's gaps of these glasses can miss those of real films by about 2 eV either way. Silica's is 9.9 eV against a measured 8.9 (Afanas'ev and Stesmans, 2000), and MgO's barriers on GaN are 2.3 eV for holes and 0.1 for electrons, against a measured 1.2 and 2.8 (Supardan and colleagues, 2019)."], "against_photoemission": "This very pair wasn't compared. In the check's Al₂O₃ on 4H-SiC, the insulator's conduction edge over the channel's valence edge is 0.82 eV below one group's measured value, and the barrier for holes is 0.71 eV above one group's measured value. In the check's Al₂Hf₂O₇ on 4H-SiC, the insulator's conduction edge over the channel's valence edge is 0.24 eV below one group's measured value, and the barrier for holes is 1.01 eV above one group's measured value. This design may miss by another amount.", "quench_ps": 14.1, "partly_crystallised": false, "strongest_bragg_peak_of_the_cations": 0.297, "barriers_ev": {"electrons": 1.404, "holes": 2.047}, "r2scan_gap_at_one_k_point_ev": 2.216, "largest_force_left_ev_angstrom": 0.163, "structure_from_learned_potential": {"lattice_angstrom": [[9.228, 5.328, 0.0], [-9.228, 5.328, 0.0], [0.0, 0.0, 44.658]], "sites_fractional": [["Si", 0.0015, 0.5007, 0.6146], ["Si", 0.1653, 0.8309, 0.6131], ["Si", 0.0011, 0.0023, 0.6136], ["Si", 0.167, 0.3334, 0.6153], ["Si", 0.3362, 0.6727, 0.613], ["Si", 0.3329, 0.1691, 0.6117], ["Si", 0.4972, 0.4983, 0.6135], ["Si", 0.6706, 0.8314, 0.6137], ["Si", 0.5017, 0.0012, 0.6129], ["Si", 0.6623, 0.3296, 0.6124], ["Si", 0.8325, 0.6634, 0.6128], ["Si", 0.8303, 0.1692, 0.6155], ["C", 0.1661, 0.6659, 0.5995], ["C", 0.3322, 0.9988, 0.5998], ["C", 0.1664, 0.1691, 0.5993], ["C", 0.3323, 0.5018, 0.6006], ["C", 0.5036, 0.8353, 0.5996], ["C", 0.4997, 0.3348, 0.5986], ["C", 0.6659, 0.6631, 0.5994], ["C", 0.8338, 0.0026, 0.6006], ["C", 0.6654, 0.1662, 0.599], ["C", 0.8335, 0.4967, 0.6001], ["C", 0.9994, 0.8326, 0.5998], ["C", 0.0006, 0.3339, 0.6012], ["Si", 0.1661, 0.6661, 0.557], ["Si", 0.3329, 0.9996, 0.5571], ["Si", 0.1662, 0.1674, 0.5571], ["Si", 0.3329, 0.5001, 0.5575], ["Si", 0.5008, 0.8339, 0.5571], ["Si", 0.5001, 0.334, 0.5566], ["Si", 0.6664, 0.6659, 0.5571], ["Si", 0.8334, 0.0009, 0.5578], ["Si", 0.6666, 0.1663, 0.5569], ["Si", 0.8336, 0.4992, 0.5573], ["Si", 0.9999, 0.8334, 0.5572], ["Si", 0.0001, 0.3333, 0.5579], ["C", 0.1667, 0.5, 0.5433], ["C", 0.3333, 0.8333, 0.5433], ["C", 0.1667, 1.0, 0.5433], ["C", 0.3333, 0.3333, 0.5433], ["C", 0.5, 0.6667, 0.5433], ["C", 0.5, 0.1667, 0.5433], ["C", 0.6667, 0.5, 0.5433], ["C", 0.8333, 0.8333, 0.5433], ["C", 0.6667, 1.0, 0.5433], ["C", 0.8333, 0.3333, 0.5433], ["C", 0.0, 0.6667, 0.5433], ["C", 0.0, 0.1667, 0.5433], ["Si", 0.1667, 0.5, 0.5009], ["Si", 0.3333, 0.8333, 0.5009], ["Si", 0.1667, 1.0, 0.5009], ["Si", 0.3333, 0.3333, 0.5009], ["Si", 0.5, 0.6667, 0.5009], ["Si", 0.5, 0.1667, 0.5009], ["Si", 0.6667, 0.5, 0.5009], ["Si", 0.8333, 0.8333, 0.5009], ["Si", 0.6667, 1.0, 0.5009], ["Si", 0.8333, 0.3333, 0.5009], ["Si", 0.0, 0.6667, 0.5009], ["Si", 0.0, 0.1667, 0.5009], ["C", 0.1667, 0.6667, 0.4868], ["C", 0.3333, 0.0, 0.4868], ["C", 0.1667, 0.1667, 0.4868], ["C", 0.3333, 0.5, 0.4868], ["C", 0.5, 0.8333, 0.4868], ["C", 0.5, 0.3333, 0.4868], ["C", 0.6667, 0.6667, 0.4868], ["C", 0.8333, 0.0, 0.4868], ["C", 0.6667, 0.1667, 0.4868], ["C", 0.8333, 0.5, 0.4868], ["C", 0.0, 0.8333, 0.4868], ["C", 0.0, 0.3333, 0.4868], ["Si", 0.1667, 0.6667, 0.4445], ["Si", 0.3333, 0.0, 0.4445], ["Si", 0.1667, 0.1667, 0.4445], ["Si", 0.3333, 0.5, 0.4445], ["Si", 0.5, 0.8333, 0.4445], ["Si", 0.5, 0.3333, 0.4445], ["Si", 0.6667, 0.6667, 0.4445], ["Si", 0.8333, 0.0, 0.4445], ["Si", 0.6667, 0.1667, 0.4445], ["Si", 0.8333, 0.5, 0.4445], ["Si", 0.0, 0.8333, 0.4445], ["Si", 0.0, 0.3333, 0.4445], ["C", 1.0, 0.5, 0.4305], ["C", 0.1667, 0.8333, 0.4305], ["C", 0.0, 0.0, 0.4305], ["C", 0.1667, 0.3333, 0.4305], ["C", 0.3333, 0.6667, 0.4305], ["C", 0.3333, 0.1667, 0.4305], ["C", 0.5, 0.5, 0.4305], ["C", 0.6667, 0.8333, 0.4305], ["C", 0.5, 1.0, 0.4305], ["C", 0.6667, 0.3333, 0.4305], ["C", 0.8333, 0.6667, 0.4305], ["C", 0.8333, 0.1667, 0.4305], ["Si", 1.0, 0.5, 0.3881], ["Si", 0.1667, 0.8333, 0.3881], ["Si", 0.0, 0.0, 0.3881], ["Si", 0.1667, 0.3333, 0.3881], ["Si", 0.3333, 0.6667, 0.3881], ["Si", 0.3333, 0.1667, 0.3881], ["Si", 0.5, 0.5, 0.3881], ["Si", 0.6667, 0.8333, 0.3881], ["Si", 0.5, 1.0, 0.3881], ["Si", 0.6667, 0.3333, 0.3881], ["Si", 0.8333, 0.6667, 0.3881], ["Si", 0.8333, 0.1667, 0.3881], ["C", 0.1667, 0.6667, 0.374], ["C", 0.3333, 0.0, 0.374], ["C", 0.1667, 0.1667, 0.374], ["C", 0.3333, 0.5, 0.374], ["C", 0.5, 0.8333, 0.374], ["C", 0.5, 0.3333, 0.374], ["C", 0.6667, 0.6667, 0.374], ["C", 0.8333, 0.0, 0.374], ["C", 0.6667, 0.1667, 0.374], ["C", 0.8333, 0.5, 0.374], ["C", 0.0, 0.8333, 0.374], ["C", 0.0, 0.3333, 0.374], ["H", 0.1667, 0.6667, 0.35], ["H", 0.3333, 0.0, 0.35], ["H", 0.1667, 0.1667, 0.35], ["H", 0.3333, 0.5, 0.35], ["H", 0.5, 0.8333, 0.35], ["H", 0.5, 0.3333, 0.35], ["H", 0.6667, 0.6667, 0.35], ["H", 0.8333, 0.0, 0.35], ["H", 0.6667, 0.1667, 0.35], ["H", 0.8333, 0.5, 0.35], ["H", 0.0, 0.8333, 0.35], ["H", 0.0, 0.3333, 0.35], ["Si", 0.0011, 0.5038, 0.0079], ["Si", 0.1667, 0.8398, 0.9989], ["Si", 0.0046, 0.0066, 0.9992], ["Si", 0.1736, 0.3418, 0.9986], ["Si", 0.3392, 0.6713, 0.9988], ["Si", 0.3351, 0.1714, 0.9995], ["Si", 0.5039, 0.5018, 0.9999], ["Si", 0.6706, 0.8414, 0.9993], ["Si", 0.5023, 0.0066, 0.999], ["Si", 0.6638, 0.3308, 0.9993], ["Si", 0.8345, 0.6734, 0.9987], ["Si", 0.8361, 0.1712, 0.9997], ["C", 0.1699, 0.6716, 0.0127], ["C", 0.3344, 0.0037, 0.0136], ["C", 0.1693, 0.1732, 0.0134], ["C", 0.3372, 0.5047, 0.0138], ["C", 0.5022, 0.8387, 0.0132], ["C", 0.5014, 0.3354, 0.0145], ["C", 0.6684, 0.672, 0.0137], ["C", 0.8372, 0.0051, 0.0138], ["C", 0.6698, 0.1698, 0.0143], ["C", 0.8326, 0.5028, 0.0128], ["C", 0.0006, 0.8376, 0.0138], ["C", 0.0042, 0.3377, 0.0138], ["Si", 0.1682, 0.6684, 0.0568], ["Si", 0.3336, 0.0011, 0.056], ["Si", 0.1674, 0.1679, 0.056], ["Si", 0.3344, 0.5006, 0.0561], ["Si", 0.5007, 0.8343, 0.0559], ["Si", 0.4997, 0.3331, 0.0564], ["Si", 0.6669, 0.6681, 0.056], ["Si", 0.8336, 0.0002, 0.0561], ["Si", 0.6665, 0.1666, 0.0563], ["Si", 0.8321, 0.5004, 0.0568], ["Si", 0.9998, 0.8346, 0.0561], ["Si", 0.0008, 0.3331, 0.0571], ["C", 0.1667, 0.5, 0.0704], ["C", 0.3333, 0.8333, 0.0704], ["C", 0.1667, 1.0, 0.0704], ["C", 0.3333, 0.3333, 0.0704], ["C", 0.5, 0.6667, 0.0704], ["C", 0.5, 0.1667, 0.0704], ["C", 0.6667, 0.5, 0.0704], ["C", 0.8333, 0.8333, 0.0704], ["C", 0.6667, 1.0, 0.0704], ["C", 0.8333, 0.3333, 0.0704], ["C", 0.0, 0.6667, 0.0704], ["C", 0.0, 0.1667, 0.0704], ["Si", 0.1667, 0.5, 0.1128], ["Si", 0.3333, 0.8333, 0.1128], ["Si", 0.1667, 1.0, 0.1128], ["Si", 0.3333, 0.3333, 0.1128], ["Si", 0.5, 0.6667, 0.1128], ["Si", 0.5, 0.1667, 0.1128], ["Si", 0.6667, 0.5, 0.1128], ["Si", 0.8333, 0.8333, 0.1128], ["Si", 0.6667, 1.0, 0.1128], ["Si", 0.8333, 0.3333, 0.1128], ["Si", 0.0, 0.6667, 0.1128], ["Si", 0.0, 0.1667, 0.1128], ["C", 0.1667, 0.6667, 0.1269], ["C", 0.3333, 0.0, 0.1269], ["C", 0.1667, 0.1667, 0.1269], ["C", 0.3333, 0.5, 0.1269], ["C", 0.5, 0.8333, 0.1269], ["C", 0.5, 0.3333, 0.1269], ["C", 0.6667, 0.6667, 0.1269], ["C", 0.8333, 0.0, 0.1269], ["C", 0.6667, 0.1667, 0.1269], ["C", 0.8333, 0.5, 0.1269], ["C", 0.0, 0.8333, 0.1269], ["C", 0.0, 0.3333, 0.1269], ["Si", 0.1667, 0.6667, 0.1692], ["Si", 0.3333, 0.0, 0.1692], ["Si", 0.1667, 0.1667, 0.1692], ["Si", 0.3333, 0.5, 0.1692], ["Si", 0.5, 0.8333, 0.1692], ["Si", 0.5, 0.3333, 0.1692], ["Si", 0.6667, 0.6667, 0.1692], ["Si", 0.8333, 0.0, 0.1692], ["Si", 0.6667, 0.1667, 0.1692], ["Si", 0.8333, 0.5, 0.1692], ["Si", 0.0, 0.8333, 0.1692], ["Si", 0.0, 0.3333, 0.1692], ["C", 1.0, 0.5, 0.1831], ["C", 0.1667, 0.8333, 0.1831], ["C", 0.0, 0.0, 0.1831], ["C", 0.1667, 0.3333, 0.1831], ["C", 0.3333, 0.6667, 0.1831], ["C", 0.3333, 0.1667, 0.1831], ["C", 0.5, 0.5, 0.1831], ["C", 0.6667, 0.8333, 0.1831], ["C", 0.5, 1.0, 0.1831], ["C", 0.6667, 0.3333, 0.1831], ["C", 0.8333, 0.6667, 0.1831], ["C", 0.8333, 0.1667, 0.1831], ["Si", 1.0, 0.5, 0.2255], ["Si", 0.1667, 0.8333, 0.2255], ["Si", 0.0, 0.0, 0.2255], ["Si", 0.1667, 0.3333, 0.2255], ["Si", 0.3333, 0.6667, 0.2255], ["Si", 0.3333, 0.1667, 0.2255], ["Si", 0.5, 0.5, 0.2255], ["Si", 0.6667, 0.8333, 0.2255], ["Si", 0.5, 1.0, 0.2255], ["Si", 0.6667, 0.3333, 0.2255], ["Si", 0.8333, 0.6667, 0.2255], ["Si", 0.8333, 0.1667, 0.2255], ["C", 0.1667, 0.6667, 0.2396], ["C", 0.3333, 0.0, 0.2396], ["C", 0.1667, 0.1667, 0.2396], ["C", 0.3333, 0.5, 0.2396], ["C", 0.5, 0.8333, 0.2396], ["C", 0.5, 0.3333, 0.2396], ["C", 0.6667, 0.6667, 0.2396], ["C", 0.8333, 0.0, 0.2396], ["C", 0.6667, 0.1667, 0.2396], ["C", 0.8333, 0.5, 0.2396], ["C", 0.0, 0.8333, 0.2396], ["C", 0.0, 0.3333, 0.2396], ["H", 0.1667, 0.6667, 0.2636], ["H", 0.3333, 0.0, 0.2636], ["H", 0.1667, 0.1667, 0.2636], ["H", 0.3333, 0.5, 0.2636], ["H", 0.5, 0.8333, 0.2636], ["H", 0.5, 0.3333, 0.2636], ["H", 0.6667, 0.6667, 0.2636], ["H", 0.8333, 0.0, 0.2636], ["H", 0.6667, 0.1667, 0.2636], ["H", 0.8333, 0.5, 0.2636], ["H", 0.0, 0.8333, 0.2636], ["H", 0.0, 0.3333, 0.2636], ["O", 0.6865, 0.6882, 0.91], ["O", 0.8647, 0.7579, 0.7046], ["Mg", 0.0072, 0.0341, 0.8852], ["O", 0.1542, 0.2162, 0.9065], ["Mg", 0.3296, 0.009, 0.6694], ["Al", 0.6531, 0.3109, 0.8894], ["Mg", 0.6918, 0.0351, 0.7868], ["Mg", 0.994, 0.8386, 0.6716], ["O", 0.6176, 0.1513, 0.8038], ["Al", 0.6388, 0.453, 0.7347], ["O", 0.4975, 0.2873, 0.7466], ["O", 0.0078, 0.8858, 0.913], ["O", 0.1675, 0.8208, 0.6509], ["Mg", 0.4442, 0.0253, 0.8844], ["O", 0.1807, 0.6113, 0.7834], ["O", 0.7197, 0.8777, 0.7414], ["Al", 0.5527, 0.7116, 0.7343], ["O", 0.0123, 0.0125, 0.9622], ["O", 0.1162, 0.8199, 0.8092], ["O", 0.3422, 0.1784, 0.6481], ["O", 0.824, 0.6703, 0.9626], ["O", 0.7976, 0.496, 0.9006], ["Mg", 0.3429, 0.3301, 0.9296], ["Al", 0.9523, 0.4865, 0.8847], ["Mg", 0.1282, 0.345, 0.8777], ["Al", 0.0843, 0.1946, 0.8208], ["O", 0.508, 0.4995, 0.9634], ["Al", 0.4879, 0.1663, 0.9392], ["O", 0.0622, 0.4436, 0.9064], ["O", 0.7833, 0.449, 0.7541], ["O", 0.2407, 0.2177, 0.7565], ["O", 0.6499, 0.3235, 0.9633], ["O", 0.1718, 0.334, 0.6526], ["Al", 0.1238, 0.8227, 0.848], ["O", 0.3363, 0.1008, 0.8029], ["O", 0.9704, 0.1577, 0.8538], ["O", 0.2876, 0.0017, 0.7487], ["O", 0.6202, 0.0133, 0.8607], ["O", 0.5204, 0.3279, 0.915], ["Al", 0.8012, 0.1342, 0.8728], ["Mg", 0.197, 0.5989, 0.7358], ["O", 0.0305, 0.8191, 0.7564], ["O", 0.4824, 0.166, 0.6939], ["O", 0.3264, 0.0304, 0.9172], ["O", 0.8392, 0.0629, 0.9067], ["Mg", 0.8139, 0.4842, 0.6742], ["O", 0.6121, 0.1509, 0.9116], ["Al", 0.4432, 0.3164, 0.8415], ["Al", 0.1634, 0.9645, 0.9368], ["Al", 0.148, 0.8713, 0.7259], ["O", 0.0395, 0.0278, 0.8008], ["O", 0.9138, 0.4743, 0.809], ["Al", 0.4508, 0.0429, 0.8227], ["O", 0.5038, 0.0047, 0.6503], ["O", 0.3384, 0.6927, 0.6501], ["Mg", 0.7146, 0.3539, 0.7997], ["O", 0.1587, 0.4761, 0.8433], ["Al", 0.3702, 0.7138, 0.787], ["O", 0.314, 0.9351, 0.8515], ["Al", 0.8448, 0.3354, 0.7383], ["Al", 0.8865, 0.8751, 0.8184], ["Mg", 0.1312, 0.1532, 0.6796], ["Al", 0.4902, 0.3208, 0.6734], ["Mg", 0.689, 0.054, 0.9375], ["O", 0.4974, 0.7137, 0.8618], ["O", 0.0105, 0.5171, 0.6529], ["Al", 0.3387, 0.166, 0.7249], ["O", 0.4073, 0.7237, 0.748], ["Mg", 0.0727, 0.2558, 0.7518], ["O", 0.0123, 0.0038, 0.6497], ["Al", 0.533, 0.6064, 0.8863], ["Mg", 0.6873, 0.6685, 0.6781], ["Mg", 0.3598, 0.5269, 0.8384], ["Mg", 0.5321, 0.8397, 0.6726], ["Al", 0.6556, 0.1617, 0.6772], ["O", 0.1596, 0.8411, 0.9632], ["O", 0.5187, 0.2189, 0.8577], ["O", 0.483, 0.4814, 0.651], ["O", 0.3351, 0.1713, 0.9625], ["Mg", 0.2177, 0.5221, 0.934], ["O", 0.4472, 0.6171, 0.8015], ["O", 0.0516, 0.2962, 0.7944], ["O", 0.3376, 0.3156, 0.6967], ["O", 0.6402, 0.4672, 0.6954], ["Mg", 0.5178, 0.6681, 0.9438], ["O", 0.5327, 0.3822, 0.8043], ["Al", 0.7905, 0.0447, 0.7215], ["O", 0.8159, 0.7166, 0.7962], ["O", 0.0325, 0.6651, 0.8697], ["Mg", 0.6083, 0.5914, 0.7952], ["O", 0.5144, 0.4848, 0.8584], ["O", 0.8177, 0.309, 0.871], ["O", 0.7903, 0.1571, 0.7514], ["O", 0.8351, 0.6569, 0.6495], ["O", 0.1728, 0.3504, 0.9619], ["O", 0.9769, 0.1499, 0.7088], ["O", 0.6177, 0.5971, 0.7493], ["O", 0.7398, 0.9138, 0.8173], ["Mg", 0.8841, 0.7093, 0.8885], ["Mg", 0.0076, 0.1894, 0.9376], ["Al", 0.1783, 0.652, 0.6724], ["O", 0.0297, 0.4076, 0.7365], ["Al", 0.5785, 0.8618, 0.8385], ["O", 0.1804, 0.0083, 0.6984], ["O", 0.8022, 0.319, 0.6988], ["O", 0.8186, 0.1885, 0.6515], ["O", 0.2649, 0.2859, 0.835], ["O", 0.6691, 0.8129, 0.6496], ["Al", 0.0709, 0.4625, 0.809], ["Al", 0.3451, 0.4803, 0.6803], ["Al", 0.1661, 0.966, 0.7839], ["O", 0.5032, 0.6543, 0.6965], ["Mg", 0.8345, 0.7772, 0.7473], ["O", 0.3456, 0.6699, 0.9624], ["O", 0.208, 0.5192, 0.6929], ["O", 0.9654, 0.8679, 0.8538], ["O", 0.4665, 0.8773, 0.8084], ["O", 0.8501, 0.1776, 0.9637], ["Al", 0.3944, 0.2541, 0.7795], ["O", 0.6482, 0.3208, 0.6497], ["O", 0.6742, 0.8507, 0.9618], ["Mg", 0.9968, 0.33, 0.6854], ["O", 0.3854, 0.5321, 0.912], ["Mg", 0.68, 0.4976, 0.9378], ["Mg", 0.968, 0.6539, 0.7877], ["Mg", 0.8391, 0.8411, 0.9396], ["O", 0.1674, 0.7363, 0.7066], ["O", 0.5139, 0.0268, 0.9627], ["O", 0.6494, 0.0121, 0.697]]}, "structure_after_r2scan": {"lattice_angstrom": [[9.228, 5.328, 0.0], [-9.228, 5.328, 0.0], [0.0, 0.0, 44.658]], "sites_fractional": [["Si", 0.9997, 0.5, 0.6147], ["Si", 0.1653, 0.8293, 0.6131], ["Si", 0.9979, 0.9991, 0.6134], ["Si", 0.1648, 0.3304, 0.6146], ["Si", 0.3337, 0.669, 0.6129], ["Si", 0.3313, 0.1647, 0.6123], ["Si", 0.4933, 0.4929, 0.6128], ["Si", 0.6665, 0.829, 0.6137], ["Si", 0.4993, 0.9987, 0.6131], ["Si", 0.6619, 0.3287, 0.6132], ["Si", 0.8289, 0.6617, 0.6129], ["Si", 0.8282, 0.1671, 0.6151], ["C", 0.1649, 0.664, 0.5994], ["C", 0.331, 0.9969, 0.5995], ["C", 0.165, 0.1658, 0.5993], ["C", 0.3303, 0.4991, 0.6002], ["C", 0.5007, 0.8328, 0.5994], ["C", 0.4979, 0.3311, 0.5987], ["C", 0.6625, 0.6608, 0.5993], ["C", 0.8311, 0.0, 0.6004], ["C", 0.6636, 0.1648, 0.5991], ["C", 0.8319, 0.4961, 0.6003], ["C", 0.9976, 0.8301, 0.5998], ["C", 0.9988, 0.3325, 0.601], ["Si", 0.166, 0.6658, 0.5572], ["Si", 0.3328, 0.9993, 0.5572], ["Si", 0.1661, 0.1667, 0.5573], ["Si", 0.3326, 0.4998, 0.5574], ["Si", 0.5004, 0.8334, 0.5572], ["Si", 0.4999, 0.3331, 0.5569], ["Si", 0.6658, 0.6654, 0.5572], ["Si", 0.8327, 0.0003, 0.5578], ["Si", 0.6662, 0.1662, 0.5572], ["Si", 0.8333, 0.499, 0.5575], ["Si", 0.9996, 0.8328, 0.5574], ["Si", 0.9998, 0.3331, 0.558], ["C", 0.1667, 0.5, 0.5433], ["C", 0.3333, 0.8333, 0.5433], ["C", 0.1667, 1.0, 0.5433], ["C", 0.3333, 0.3333, 0.5433], ["C", 0.5, 0.6667, 0.5433], ["C", 0.5, 0.1667, 0.5433], ["C", 0.6667, 0.5, 0.5433], ["C", 0.8333, 0.8333, 0.5433], ["C", 0.6667, 1.0, 0.5433], ["C", 0.8333, 0.3333, 0.5433], ["C", 0.0, 0.6667, 0.5433], ["C", 0.0, 0.1667, 0.5433], ["Si", 0.1667, 0.5, 0.5009], ["Si", 0.3333, 0.8333, 0.5009], ["Si", 0.1667, 1.0, 0.5009], ["Si", 0.3333, 0.3333, 0.5009], ["Si", 0.5, 0.6667, 0.5009], ["Si", 0.5, 0.1667, 0.5009], ["Si", 0.6667, 0.5, 0.5009], ["Si", 0.8333, 0.8333, 0.5009], ["Si", 0.6667, 1.0, 0.5009], ["Si", 0.8333, 0.3333, 0.5009], ["Si", 0.0, 0.6667, 0.5009], ["Si", 0.0, 0.1667, 0.5009], ["C", 0.1667, 0.6667, 0.4868], ["C", 0.3333, 0.0, 0.4868], ["C", 0.1667, 0.1667, 0.4868], ["C", 0.3333, 0.5, 0.4868], ["C", 0.5, 0.8333, 0.4868], ["C", 0.5, 0.3333, 0.4868], ["C", 0.6667, 0.6667, 0.4868], ["C", 0.8333, 0.0, 0.4868], ["C", 0.6667, 0.1667, 0.4868], ["C", 0.8333, 0.5, 0.4868], ["C", 0.0, 0.8333, 0.4868], ["C", 0.0, 0.3333, 0.4868], ["Si", 0.1667, 0.6667, 0.4445], ["Si", 0.3333, 0.0, 0.4445], ["Si", 0.1667, 0.1667, 0.4445], ["Si", 0.3333, 0.5, 0.4445], ["Si", 0.5, 0.8333, 0.4445], ["Si", 0.5, 0.3333, 0.4445], ["Si", 0.6667, 0.6667, 0.4445], ["Si", 0.8333, 0.0, 0.4445], ["Si", 0.6667, 0.1667, 0.4445], ["Si", 0.8333, 0.5, 0.4445], ["Si", 0.0, 0.8333, 0.4445], ["Si", 0.0, 0.3333, 0.4445], ["C", 1.0, 0.5, 0.4305], ["C", 0.1667, 0.8333, 0.4305], ["C", 0.0, 0.0, 0.4305], ["C", 0.1667, 0.3333, 0.4305], ["C", 0.3333, 0.6667, 0.4305], ["C", 0.3333, 0.1667, 0.4305], ["C", 0.5, 0.5, 0.4305], ["C", 0.6667, 0.8333, 0.4305], ["C", 0.5, 1.0, 0.4305], ["C", 0.6667, 0.3333, 0.4305], ["C", 0.8333, 0.6667, 0.4305], ["C", 0.8333, 0.1667, 0.4305], ["Si", 1.0, 0.5, 0.3881], ["Si", 0.1667, 0.8333, 0.3881], ["Si", 0.0, 0.0, 0.3881], ["Si", 0.1667, 0.3333, 0.3881], ["Si", 0.3333, 0.6667, 0.3881], ["Si", 0.3333, 0.1667, 0.3881], ["Si", 0.5, 0.5, 0.3881], ["Si", 0.6667, 0.8333, 0.3881], ["Si", 0.5, 1.0, 0.3881], ["Si", 0.6667, 0.3333, 0.3881], ["Si", 0.8333, 0.6667, 0.3881], ["Si", 0.8333, 0.1667, 0.3881], ["C", 0.1667, 0.6667, 0.374], ["C", 0.3333, 0.0, 0.374], ["C", 0.1667, 0.1667, 0.374], ["C", 0.3333, 0.5, 0.374], ["C", 0.5, 0.8333, 0.374], ["C", 0.5, 0.3333, 0.374], ["C", 0.6667, 0.6667, 0.374], ["C", 0.8333, 0.0, 0.374], ["C", 0.6667, 0.1667, 0.374], ["C", 0.8333, 0.5, 0.374], ["C", 0.0, 0.8333, 0.374], ["C", 0.0, 0.3333, 0.374], ["H", 0.1667, 0.6667, 0.35], ["H", 0.3333, 0.0, 0.35], ["H", 0.1667, 0.1667, 0.35], ["H", 0.3333, 0.5, 0.35], ["H", 0.5, 0.8333, 0.35], ["H", 0.5, 0.3333, 0.35], ["H", 0.6667, 0.6667, 0.35], ["H", 0.8333, 0.0, 0.35], ["H", 0.6667, 0.1667, 0.35], ["H", 0.8333, 0.5, 0.35], ["H", 0.0, 0.8333, 0.35], ["H", 0.0, 0.3333, 0.35], ["Si", 0.0005, 0.5015, 0.0076], ["Si", 0.1666, 0.837, 0.9993], ["Si", 0.0033, 0.0038, 0.9996], ["Si", 0.173, 0.339, 0.9992], ["Si", 0.3388, 0.6691, 0.9992], ["Si", 0.3341, 0.1675, 0.9996], ["Si", 0.5031, 0.4989, 0.0002], ["Si", 0.6702, 0.8388, 0.9996], ["Si", 0.5022, 0.0041, 0.9994], ["Si", 0.6638, 0.3284, 0.9998], ["Si", 0.8342, 0.6705, 0.9991], ["Si", 0.8356, 0.169, 0.0], ["C", 0.1695, 0.6694, 0.0131], ["C", 0.3343, 0.0012, 0.0139], ["C", 0.1689, 0.1704, 0.0135], ["C", 0.3368, 0.5025, 0.0141], ["C", 0.5021, 0.8367, 0.0134], ["C", 0.5004, 0.3325, 0.0145], ["C", 0.668, 0.6696, 0.0139], ["C", 0.8364, 0.0027, 0.0141], ["C", 0.6695, 0.1676, 0.0146], ["C", 0.8323, 0.5007, 0.0133], ["C", 0.0005, 0.8353, 0.014], ["C", 0.0037, 0.3358, 0.0141], ["Si", 0.1678, 0.6677, 0.0568], ["Si", 0.3335, 0.0007, 0.056], ["Si", 0.1675, 0.1674, 0.0559], ["Si", 0.3344, 0.5002, 0.0561], ["Si", 0.5008, 0.8339, 0.0559], ["Si", 0.4993, 0.3324, 0.0563], ["Si", 0.6669, 0.6678, 0.056], ["Si", 0.8333, 0.9997, 0.0561], ["Si", 0.6665, 0.1661, 0.0563], ["Si", 0.8322, 0.4999, 0.0568], ["Si", 0.9997, 0.8342, 0.056], ["Si", 0.0005, 0.333, 0.057], ["C", 0.1667, 0.5, 0.0704], ["C", 0.3333, 0.8333, 0.0704], ["C", 0.1667, 1.0, 0.0704], ["C", 0.3333, 0.3333, 0.0704], ["C", 0.5, 0.6667, 0.0704], ["C", 0.5, 0.1667, 0.0704], ["C", 0.6667, 0.5, 0.0704], ["C", 0.8333, 0.8333, 0.0704], ["C", 0.6667, 1.0, 0.0704], ["C", 0.8333, 0.3333, 0.0704], ["C", 0.0, 0.6667, 0.0704], ["C", 0.0, 0.1667, 0.0704], ["Si", 0.1667, 0.5, 0.1128], ["Si", 0.3333, 0.8333, 0.1128], ["Si", 0.1667, 1.0, 0.1128], ["Si", 0.3333, 0.3333, 0.1128], ["Si", 0.5, 0.6667, 0.1128], ["Si", 0.5, 0.1667, 0.1128], ["Si", 0.6667, 0.5, 0.1128], ["Si", 0.8333, 0.8333, 0.1128], ["Si", 0.6667, 1.0, 0.1128], ["Si", 0.8333, 0.3333, 0.1128], ["Si", 0.0, 0.6667, 0.1128], ["Si", 0.0, 0.1667, 0.1128], ["C", 0.1667, 0.6667, 0.1269], ["C", 0.3333, 0.0, 0.1269], ["C", 0.1667, 0.1667, 0.1269], ["C", 0.3333, 0.5, 0.1269], ["C", 0.5, 0.8333, 0.1269], ["C", 0.5, 0.3333, 0.1269], ["C", 0.6667, 0.6667, 0.1269], ["C", 0.8333, 0.0, 0.1269], ["C", 0.6667, 0.1667, 0.1269], ["C", 0.8333, 0.5, 0.1269], ["C", 0.0, 0.8333, 0.1269], ["C", 0.0, 0.3333, 0.1269], ["Si", 0.1667, 0.6667, 0.1692], ["Si", 0.3333, 0.0, 0.1692], ["Si", 0.1667, 0.1667, 0.1692], ["Si", 0.3333, 0.5, 0.1692], ["Si", 0.5, 0.8333, 0.1692], ["Si", 0.5, 0.3333, 0.1692], ["Si", 0.6667, 0.6667, 0.1692], ["Si", 0.8333, 0.0, 0.1692], ["Si", 0.6667, 0.1667, 0.1692], ["Si", 0.8333, 0.5, 0.1692], ["Si", 0.0, 0.8333, 0.1692], ["Si", 0.0, 0.3333, 0.1692], ["C", 1.0, 0.5, 0.1831], ["C", 0.1667, 0.8333, 0.1831], ["C", 0.0, 0.0, 0.1831], ["C", 0.1667, 0.3333, 0.1831], ["C", 0.3333, 0.6667, 0.1831], ["C", 0.3333, 0.1667, 0.1831], ["C", 0.5, 0.5, 0.1831], ["C", 0.6667, 0.8333, 0.1831], ["C", 0.5, 1.0, 0.1831], ["C", 0.6667, 0.3333, 0.1831], ["C", 0.8333, 0.6667, 0.1831], ["C", 0.8333, 0.1667, 0.1831], ["Si", 1.0, 0.5, 0.2255], ["Si", 0.1667, 0.8333, 0.2255], ["Si", 0.0, 0.0, 0.2255], ["Si", 0.1667, 0.3333, 0.2255], ["Si", 0.3333, 0.6667, 0.2255], ["Si", 0.3333, 0.1667, 0.2255], ["Si", 0.5, 0.5, 0.2255], ["Si", 0.6667, 0.8333, 0.2255], ["Si", 0.5, 1.0, 0.2255], ["Si", 0.6667, 0.3333, 0.2255], ["Si", 0.8333, 0.6667, 0.2255], ["Si", 0.8333, 0.1667, 0.2255], ["C", 0.1667, 0.6667, 0.2396], ["C", 0.3333, 0.0, 0.2396], ["C", 0.1667, 0.1667, 0.2396], ["C", 0.3333, 0.5, 0.2396], ["C", 0.5, 0.8333, 0.2396], ["C", 0.5, 0.3333, 0.2396], ["C", 0.6667, 0.6667, 0.2396], ["C", 0.8333, 0.0, 0.2396], ["C", 0.6667, 0.1667, 0.2396], ["C", 0.8333, 0.5, 0.2396], ["C", 0.0, 0.8333, 0.2396], ["C", 0.0, 0.3333, 0.2396], ["H", 0.1667, 0.6667, 0.2636], ["H", 0.3333, 0.0, 0.2636], ["H", 0.1667, 0.1667, 0.2636], ["H", 0.3333, 0.5, 0.2636], ["H", 0.5, 0.8333, 0.2636], ["H", 0.5, 0.3333, 0.2636], ["H", 0.6667, 0.6667, 0.2636], ["H", 0.8333, 0.0, 0.2636], ["H", 0.6667, 0.1667, 0.2636], ["H", 0.8333, 0.5, 0.2636], ["H", 0.0, 0.8333, 0.2636], ["H", 0.0, 0.3333, 0.2636], ["O", 0.6863, 0.6751, 0.9101], ["O", 0.9346, 0.7138, 0.7041], ["Mg", 0.0153, 0.0243, 0.8863], ["O", 0.1592, 0.2084, 0.9073], ["Mg", 0.3294, 0.0002, 0.6727], ["Al", 0.6592, 0.3059, 0.8907], ["Mg", 0.7749, 0.0885, 0.7937], ["Mg", 0.9988, 0.8336, 0.6689], ["O", 0.6195, 0.1234, 0.8052], ["Al", 0.6117, 0.418, 0.7353], ["O", 0.4582, 0.271, 0.7491], ["O", 0.0129, 0.8783, 0.9144], ["O", 0.1677, 0.8199, 0.6504], ["Mg", 0.4554, 0.0274, 0.8826], ["O", 0.1869, 0.58, 0.7845], ["O", 0.7361, 0.8473, 0.7282], ["Al", 0.5553, 0.6944, 0.7322], ["O", 0.0087, 0.0084, 0.9628], ["O", 0.1195, 0.7943, 0.8099], ["O", 0.3392, 0.1688, 0.6488], ["O", 0.8246, 0.6659, 0.963], ["O", 0.8034, 0.4891, 0.9013], ["Mg", 0.3471, 0.3266, 0.93], ["Al", 0.9555, 0.4768, 0.8855], ["Mg", 0.1263, 0.3332, 0.879], ["Al", 0.0796, 0.1678, 0.8198], ["O", 0.5076, 0.4956, 0.9638], ["Al", 0.4914, 0.1602, 0.9393], ["O", 0.0659, 0.4359, 0.9073], ["O", 0.7509, 0.4051, 0.7542], ["O", 0.2078, 0.1982, 0.7582], ["O", 0.6518, 0.3203, 0.9639], ["O", 0.1702, 0.3291, 0.6517], ["Al", 0.1308, 0.8121, 0.8483], ["O", 0.3324, 0.0703, 0.7991], ["O", 0.9794, 0.1423, 0.8549], ["O", 0.2534, 0.9752, 0.7473], ["O", 0.6292, 0.0011, 0.8626], ["O", 0.5245, 0.3232, 0.9163], ["Al", 0.8073, 0.1223, 0.8743], ["Mg", 0.2015, 0.5869, 0.7359], ["O", 0.0125, 0.7813, 0.7584], ["O", 0.4921, 0.1643, 0.6939], ["O", 0.3332, 0.0238, 0.9167], ["O", 0.8452, 0.0536, 0.9083], ["Mg", 0.8261, 0.5037, 0.6793], ["O", 0.6181, 0.1463, 0.9125], ["Al", 0.4458, 0.3051, 0.8415], ["Al", 0.173, 0.9607, 0.9368], ["Al", 0.1178, 0.8347, 0.7236], ["O", 0.0341, 0.998, 0.8015], ["O", 0.904, 0.4435, 0.8079], ["Al", 0.4377, 0.0058, 0.8172], ["O", 0.5005, 0.9994, 0.6502], ["O", 0.3342, 0.6829, 0.65], ["Mg", 0.6986, 0.3264, 0.7995], ["O", 0.1556, 0.442, 0.8417], ["Al", 0.3751, 0.6908, 0.7869], ["O", 0.32, 0.9326, 0.8509], ["Al", 0.8389, 0.3186, 0.7378], ["Al", 0.8837, 0.8534, 0.8206], ["Mg", 0.1301, 0.1466, 0.6779], ["Al", 0.4864, 0.3095, 0.6742], ["Mg", 0.6903, 0.0461, 0.9385], ["O", 0.5093, 0.706, 0.861], ["O", 0.0099, 0.5166, 0.6528], ["Al", 0.2976, 0.1455, 0.7287], ["O", 0.4166, 0.709, 0.7485], ["Mg", 0.0477, 0.237, 0.7505], ["O", 0.0043, 0.9969, 0.6494], ["Al", 0.5289, 0.5947, 0.8869], ["Mg", 0.6499, 0.64, 0.6718], ["Mg", 0.3617, 0.527, 0.8384], ["Mg", 0.5236, 0.8363, 0.6731], ["Al", 0.6546, 0.1624, 0.677], ["O", 0.1616, 0.8367, 0.9636], ["O", 0.5326, 0.2264, 0.8599], ["O", 0.4773, 0.4721, 0.6504], ["O", 0.3328, 0.1619, 0.9624], ["Mg", 0.2189, 0.5173, 0.9352], ["O", 0.4512, 0.594, 0.801], ["O", 0.0043, 0.2462, 0.7961], ["O", 0.3286, 0.3044, 0.6967], ["O", 0.6328, 0.4633, 0.6964], ["Mg", 0.5175, 0.6646, 0.9444], ["O", 0.5326, 0.3638, 0.8053], ["Al", 0.7913, 0.0299, 0.7181], ["O", 0.8077, 0.6824, 0.8045], ["O", 0.0413, 0.6548, 0.8706], ["Mg", 0.6099, 0.5696, 0.7943], ["O", 0.467, 0.4501, 0.862], ["O", 0.8266, 0.2982, 0.8724], ["O", 0.8023, 0.1383, 0.75], ["O", 0.8238, 0.6569, 0.6498], ["O", 0.1727, 0.3461, 0.9625], ["O", 0.9756, 0.146, 0.7057], ["O", 0.6239, 0.5842, 0.7489], ["O", 0.7501, 0.91, 0.818], ["Mg", 0.8938, 0.7022, 0.8894], ["Mg", 0.0099, 0.1812, 0.9389], ["Al", 0.1787, 0.6432, 0.673], ["O", 0.0239, 0.4043, 0.7403], ["Al", 0.5856, 0.857, 0.8382], ["O", 0.1691, 0.9997, 0.6984], ["O", 0.8058, 0.3174, 0.6985], ["O", 0.8175, 0.1862, 0.651], ["O", 0.2729, 0.2574, 0.8225], ["O", 0.6592, 0.8081, 0.6496], ["Al", 0.062, 0.4338, 0.808], ["Al", 0.3302, 0.4635, 0.6799], ["Al", 0.1549, 0.9332, 0.7832], ["O", 0.4885, 0.6352, 0.6955], ["Mg", 0.8334, 0.737, 0.7396], ["O", 0.3459, 0.6669, 0.963], ["O", 0.1932, 0.5003, 0.693], ["O", 0.9761, 0.8586, 0.8553], ["O", 0.4509, 0.8434, 0.811], ["O", 0.8505, 0.1751, 0.9641], ["Al", 0.3596, 0.2396, 0.7846], ["O", 0.6495, 0.3224, 0.6502], ["O", 0.6744, 0.8463, 0.9621], ["Mg", 0.9874, 0.3178, 0.6811], ["O", 0.3857, 0.5307, 0.9133], ["Mg", 0.6809, 0.4938, 0.9385], ["Mg", 0.9563, 0.6309, 0.7913], ["Mg", 0.8414, 0.8366, 0.9398], ["O", 0.204, 0.7443, 0.7062], ["O", 0.5144, 0.0227, 0.9632], ["O", 0.6478, 0.0105, 0.6964]]}, "definitions": "The barrier for holes is the channel's valence edge less the insulator's, and that for electrons is the insulator's conduction edge less the channel's. By our own rule, the glass's valence edge passes over one filled level for every 20 anions, which in oxides usually puts it 0.2 to 0.7 eV under the highest, and with nitrogen can put it further. Its conduction edge passes over up to as many empty levels that are spread over fewer than ten atoms.", "run_times": ["r²SCAN and HSE06 on the channel's crystal (8 atoms): 8 s on 16 vCPUs (Intel Xeon).", "melt, quench and vibrations of the glass with PET-MAD, 6 runs (126 atoms): 1,269 to 2,663 s each on 4 vCPUs (AMD EPYC, Intel Xeon).", "r²SCAN relaxation of the glass in the DFT code, 6 runs (126 atoms): 90 to 244 s each on 16 vCPUs (AMD EPYC, Intel Xeon).", "levels of the glass in the DFT code, once with HSE06 and twice with dielectric-dependent PBE0, 6 runs (126 atoms): 185 to 324 s each on 16 vCPUs (AMD EPYC).", "melt and quench of the insulator on the channel with PET-MAD, 10 runs (297 atoms): 968 to 2,097 s each on 16 vCPUs (AMD EPYC, Intel Xeon).", "r²SCAN relaxation of the stack in the DFT code, 10 runs (393 atoms): 152 to 564 s each on 16 vCPUs (AMD EPYC, Intel Xeon)."]}